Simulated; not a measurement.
{"formula": "La7In3N2", "space_group": "Cmmm", "property": "relaxed structure and formation energy", "method": {"name": "r²SCAN", "program": "dft", "known_error": "On alloys and other crystals with few anions or none in our tests, it missed measured formation enthalpies by 0.05 eV per atom and volumes by 1.5% on average. Its competing phases and elements may have used any of our builds. Put on one zero, their energies agreed within 0.13 meV per atom in nine of ten, but about one magnetic run in fifty ended in another state."}, "notes": ["A learned potential took the relaxation's first steps, and DFT finished it. No distortion of lower symmetry was looked for, except any that an order of spins or orbitals brings, so the crystal may be unstable against one.", "The hull is built from a list of measured and predicted phases of these elements, in the same method. Most of those were relaxed by a learned potential and then loosely by DFT, which in a few left the potential's cell as it was.", "The states at the Fermi level are averaged over about 0.1 eV.", "A label such as La1 counts that element's sites, in the structure's order.", "The formation energy is relative to double hcp La, tetragonal In and N₂ molecules.", "Our list of phases has no other structure of this formula, so none was compared."], "structure": {"cell": {"a": 5.161, "b": 25.24, "c": 5.09}, "sites": [["La", "2a", 0, 0, 0], ["La", "4i", 0, 0.201, 0], ["La", "4i", 0, 0.3977, 0], ["La", "4j", 0, 0.0982, 0.5], ["In", "2c", 0.5, 0, 0.5], ["In", "4j", 0, 0.3004, 0.5], ["N", "4i", 0, 0.103, 0]], "relaxed_in": "r²SCAN", "before_relaxation": {"source": "a calculated one from the Alexandria database", "space_group": "Cmmm", "cell": {"a": 5.152, "b": 25.179, "c": 5.113}, "sites": [["La", "2a", 0, 0, 0], ["La", "4i", 0, 0.2001, 0], ["La", "4i", 0, 0.3981, 0], ["La", "4j", 0, 0.0988, 0.5], ["In", "2c", 0.5, 0, 0.5], ["In", "4j", 0, 0.2989, 0.5], ["N", "4i", 0, 0.1031, 0]]}}, "values": {"formation_energy_eV_per_atom": -0.936, "energy_above_hull_meV_per_atom": 39, "cohesive_energy_eV_per_atom": 4.63, "band_gap_eV": 0.0, "states_at_fermi_level_per_eV_per_atom": 0.71, "unenhanced_sommerfeld_coefficient_mJ_per_K2_per_mol_of_atoms": 1.67, "density_g_per_cm3": 6.74, "volume_Å3_per_atom": 27.63, "magnetic_order": "none", "dimensions_of_bonding": 3, "is_polar": false, "nearest_neighbours_Å": {"La–N": 2.47, "La–In": 3.54}, "neighbours": {"La1, La3 and La4": "2 N at 2.55 to 2.60 Å (175 to 180° apart), 8 La at 3.55 to 3.65 Å and 4 In at 3.54 to 3.64 Å", "La2": "1 N at 2.47 Å, 6 In (2 at 3.57 and 4 at 3.62 Å) and 6 La (2 at 3.58, 2 at 3.59 and 2 at 3.63 Å)", "In1": "12 La (4 at 3.58, 4 at 3.62 and 4 at 3.63 Å) [cuboctahedron]", "In2": "10 La at 3.54 to 3.64 Å and 2 In at 3.62 Å [cuboctahedron]", "N": "6 La at 2.47 to 2.60 Å [NLa₆ octahedron]"}, "lowest_mixture_of_other_formulas": [{"formula": "La3InN", "space_group": "Pm-3m", "share_of_atoms": 0.833, "formation_energy_eV_per_atom": -1.038, "structure_is_from": "the Materials Project"}, {"formula": "LaIn", "space_group": "I4/mmm", "share_of_atoms": 0.167, "formation_energy_eV_per_atom": -0.66, "structure_is_from": "our own calculations"}], "energy_above_that_mixture_meV_per_atom": 39}, "notes_on_the_results": {"notes": ["The relaxed crystal is itself among the listed phases, one from Alexandria.", "No lower state came from starting with parallel or opposed spins. The first, coarse run had moments, which died in the relaxation."]}, "run_times": {"relaxation_and_ground_state": ["The learned potential PET-MAD, first guess at the structure, which DFT may not use (12 atoms): 12 s on 4 vCPUs (AMD EPYC).", "r²SCAN single point, 11 runs (12 atoms): from 19 s (100 k-points, light settings) to 89 s (100 k-points, spin-polarised, light settings) on 4 vCPUs, summing to 7.0 min.", "r²SCAN single point, 2 runs: 9 s (12 atoms, 320 k-points) and 31 s (24 atoms, 50 k-points, spin-polarised, light settings) on 16 vCPUs (AMD EPYC).", "r²SCAN single point (12 atoms, 100 k-points, spin-polarised, light settings): 3 s on one H100 GPU.", "r²SCAN relaxation (12 atoms, 128 k-points, spin-polarised, 6 steps): 40 s on 16 vCPUs (AMD EPYC).", "r²SCAN relaxation (12 atoms, 128 k-points, spin-polarised, 6 steps): 5 s on one H100 GPU.", "r²SCAN single point with band energies (12 atoms, 128 k-points, bands at 125 k-points): 19 s on 16 vCPUs (AMD EPYC).", "Together these used 55 vCPU-minutes and 8 s of an H100."]}}